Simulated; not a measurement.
{"formula": "Cs2RbZnF6", "space_group": "Fm-3m", "property": "magnetic ground state among collinear orders", "method": {"name": "r²SCAN", "program": "dft", "known_error": "On oxides and halides that come out as metals without a U in our tests, it told rightly whether a magnet has a net moment or is an antiferromagnet in 25 of 44, and gave moments to 32 of 38 that have no magnetic order. Its competing phases and elements may have used any of our builds. Put on one zero, their energies agreed within 0.13 meV per atom in nine of ten, but about one magnetic run in fifty ended in another state."}, "notes": ["The moments are spins alone, and a site's is that within a sphere whose radius is about 0.4 of its atom's shortest bond.", "Without a U, r²SCAN can turn an insulating oxide or halide with moments into a metal.", "r²SCAN can give a metal moments that are too large, or that the real one lacks, and can choose the wrong order."], "caution": "Some of these results are doubtful; see the notes after them.", "structure": {"cell": {"a": 9.166}, "sites": [["Cs", "8c", 0.25, 0.25, 0.25], ["Rb", "4a", 0, 0, 0], ["Zn", "4b", 0.5, 0.5, 0.5], ["F", "24e", 0.2879, 0, 0]], "relaxed_in": "r²SCAN", "starting_structure": "a calculated one from the Alexandria database"}, "values": {"magnetic_order": "ferromagnetic", "kind_of_order_is_decided_in_this_method": false, "net_moment_μB_per_formula_unit": 1.0, "magnetisation_T": 0.061, "site_moments_μB": {"Zn": 0.27, "F": 0.12}, "spin_polarisation_at_fermi_level_percent": -100, "whole_band_gap_of_the_insulating_spin_eV": 7.12, "list_of_orders": [{"order": "parallel spins", "energy_meV_per_magnetic_atom": 0}, {"order": "spins opposed in 2/3 of the Zn–Zn pairs at 6.48 Å", "energy_meV_per_magnetic_atom": 0.3}, {"order": "spins opposed in 1/4 of the Zn–Zn pairs at 6.48 Å", "energy_meV_per_magnetic_atom": 12.8}, {"order": "spins opposed in half of the Zn–Zn pairs at 6.48 Å", "energy_meV_per_magnetic_atom": 46}]}, "ground_state": {"method": "r²SCAN", "program": "dft", "energy_above_hull_meV_per_atom": 0}, "notes_on_the_results": {"notes": ["By their coarse meshes of k-points, the list's energies can be several meV off.", "The polarisation is averaged over about 0.1 eV, and is negative since it favours the minority spin.", "The magnetic order is undecided, since the lowest states are too close to rank with confidence. One of them has opposed spins and no net moment, and the values are for another.", "This is the lowest state found from nine collinear starts. The list's distances and energies, per Zn, are from rougher runs with fewer k-points, on the structure relaxed from parallel spins. With the full k-points, and relaxed only where that promised a gain, the best other state lies 0.3 meV per Zn higher. The list leaves out the state without moments, which lies at +144.", "The Zn ions lie on a symmetry axis and, by a rough count from the net moment, may have their d level partly filled. Uniform strains that split it led to no clearly lower state, but no run started from a Jahn–Teller distortion that alternates from ion to ion. So r²SCAN could have missed a gap that needs such a distortion, or an order of the orbitals or charges.", "It is a half-metal, with its gap in the majority spin."]}}